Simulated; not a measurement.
{"formula": "Zr3Ti3Au2", "space_group": "Pmm2", "property": "orbital make-up of the electronic states", "method": {"name": "r²SCAN, with Löwdin's projections of the states", "program": "our DFT code", "known_error": "In our tests on 61 crystals, our DFT code and VASP agreed within 0.05 eV on a centre and 1 point on a share nine times in ten, but another choice of orbitals often changes a share by 10 to 60% of itself, and typically moves a centre by 0.1 eV, or by 0.3 for an early metal's d and 0.7 for a metal's p."}, "notes": ["Our DFT code projects the states on free atoms' orbitals, made orthogonal by Löwdin's method, and our own script averages over energy, so counts and shares are approximate.", "A shell's centre is the mean energy of the middle 80% of its filled states, over all its element's atoms, and its marks are the means around their 10% and 90% points. Its count includes its share of the bonds, so a formally empty shell has one too.", "Energies are from the Fermi level, and states are counted down to −12 eV, or −17 for Zr 4d and Ti 3d. A shell may have gaps between its marks, so its centre is a mean and needn't be a level. Weight in a distant band can pull a mark far out, and the centre too.", "Densities of states are of both spins, and are converged to about 5%, except beside narrow peaks and in dips. Those at the Fermi level are averaged over about 0.1 eV, so beside a steep edge they take in its tail.", "The rest of the states lies in shells that aren't named, such as most elements' outer s, or in no orbital, as between the atoms. Most metals' empty p shells aren't projected on, so their neighbours' counts and shares take in part of that weight.", "These states are calculated without spin–orbit coupling, which would split Au 5d."], "caution": "The crystal's structure or ground state is in some doubt; see the notes after the results.", "structure": {"cell": {"a": 5.324, "b": 5.333, "c": 5.302}, "sites": [["Zr", "1a", 0, 0, 0], ["Zr", "2h", 0.5, 0.2523, 0.2662], ["Ti", "1a", 0, 0, 0.5072], ["Ti", "2f", 0.2452, 0.5, 0.7528], ["Au", "1b", 0, 0.5, 0.2581], ["Au", "1c", 0.5, 0, 0.7598]], "relaxed_in": "r²SCAN", "starting_structure": "a calculated one from the Open Quantum Materials Database"}, "values": {"filled_shells": {"Zr 4d": {"electrons_per_atom": 3.3, "centre_eV": -1.56, "lower_mark_eV": -5.0, "upper_mark_eV": -0.3}, "Ti 3d": {"electrons_per_atom": 2.9, "centre_eV": -1.04, "lower_mark_eV": -3.7, "upper_mark_eV": -0.3}, "Au 5d": {"electrons_per_atom": 9.4, "centre_eV": -5.29, "lower_mark_eV": -5.6, "upper_mark_eV": -4.7}}, "states_at_the_fermi_level_per_eV_per_atom": 0.89, "mean_states_per_eV_per_atom_in_ranges_from_the_fermi_level": {"−1.5 to 0 eV": 1.3, "−0.3 to 0 eV": 0.93, "0 to 0.3 eV": 0.74, "0 to 1.5 eV": 1.07}, "shares_at_the_fermi_level_percent": {"Ti 3d": 49, "Zr 4d": 36, "Au 5d": 3, "the rest": 12}, "states_at_the_fermi_level_per_eV_per_atom_of_its_element": {"Zr 4d": 0.85, "Ti 3d": 1.16, "Au 5d": 0.11}}, "ground_state": {"method": "r²SCAN", "program": "our DFT code", "energy_above_hull_meV_per_atom": 46, "magnetic_order": "antiferromagnetic"}, "notes_on_the_results": {"notes": ["Within 1.5 eV of the Fermi level the density of states, per eV and atom and averaged over about 0.1 eV, is highest (1.80) at −0.85 eV. It stays above half of that from −1.53 to −0.23 eV, which reaches beyond those 1.5 eV. Within 1.5 eV of the Fermi level it is lowest (0.62) at +0.50 eV.", "The remaining notes are on the crystal's structure and ground state.", "DFT often gives a metal weak moments that the real one lacks, so this one's may not be real."]}, "run_times": {"this_property": ["Our DFT code, r²SCAN single point with density of states (16 atoms, 175 k-points, 1,053-point k-mesh for the density of states, spin-polarised): 2.3 min on 16 vCPUs (AMD EPYC)."]}}